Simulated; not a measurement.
{"formula": "YBiO3", "space_group": "C2/c", "property": "lattice thermal conductivity", "of": {"temperature_K": 600}, "method": {"name": "the phonons' Boltzmann equation with three-phonon, four-phonon and isotope scattering, and wave-like tunnelling between branches, on forces from r²SCAN", "program": "The DFT code, phono3py 4.13 and FourPhonon 1.3, with our own scripts for the force constants", "known_error": "In our test of r²SCAN near 300 K on 7 crystals with such strongly damped phonons, it was typically a factor of 1.4 from the measured value, and mostly too low."}, "notes": ["The crystal is taken as perfectly ordered, and any mixing of its elements on one kind of site, as in a solid solution, would usually lower the conductivity, and greatly if their masses differ widely.", "The conductivity is a mean over directions, for the perfect lattice as it is at 0 K, whether or not that survives to this temperature.", "The force constants were fitted to the forces in 70 randomly displaced supercells, with Born charges found by perturbation theory with r²SCAN.", "The strongest bonds set the cubic forces' share, which says little of a loosely held atom.", "The carriers' medians are weighted by the heat that each mode carries, and that of the free path needn't be the product of the other two. These medians follow whichever modes still carry the heat, so more scattering can raise them.", "Branches are counted from the lowest at each wavevector.", "The phonons' mesh has 350 wavevectors, and a listed mode's share of the heat is that of all its equivalent wavevectors together. The modes nearest Γ also stand for the longer waves that the mesh misses, so their shares, and those of the lowest frequencies, depend on the mesh. The four-phonon rates are sampled at random, so the lifetime and share of a mode that is scattered mostly that way can be far off.", "Tunnelling between branches is in the conductivity, and is left out of the shares of the heat and of the medians.", "An element's sites are numbered in the order in which the structure lists them.", "Wavevectors q are in the reciprocal axes of the conventional cell.", "The vibrations are calculated without spin–orbit coupling, which can shift them with such heavy atoms.", "The remaining notes are on the crystal's structure and ground state.", "With spin–orbit coupling a gap in r²SCAN is usually too narrow, so it needn't be nearer the real one than the gap without."], "caution": "Some of these results are doubtful; see the notes after them.", "structure": {"cell": {"a": 10.43, "b": 6.217, "c": 10.649, "beta": 108.51}, "sites": [["Y", "4c", 0.25, 0.25, 0], ["Y", "4e", 0, 0.2505, 0.25], ["Bi", "8f", 0.1363, 0.1623, 0.6357], ["O", "8f", 0.0765, 0.1672, 0.0787], ["O", "8f", 0.1492, 0.0371, 0.8253], ["O", "8f", 0.1709, 0.4577, 0.367]], "relaxed_in": "r²SCAN", "starting_structure": "a guess, made by putting other elements into another crystal's structure, and relaxing or resizing it with learned potentials"}, "values": {"conductivity_W_per_m_K": 1.3, "conductivity_by_axis_W_per_m_K": {"a": 1.4, "b": 1.2, "c": 1.3}, "principal_conductivities_W_per_m_K": [1.2, 1.2, 1.6], "isotopically_pure_conductivity_W_per_m_K": 1.3, "conductivity_in_100_nm_grains_W_per_m_K": 1.2, "conductivity_by_axis_within_one_100_nm_grain_W_per_m_K": {"a": 1.3, "b": 1.1, "c": 1.2}, "frequency_below_which_heat_is_carried_in_100_nm_grains_cm-1": {"50%": 54, "90%": 252}, "percent_of_heat_by_the_lowest_three_branches_in_100_nm_grains": 48, "lattice_thermal_diffusivity_mm2_per_s": 0.55, "isochoric_heat_capacity_MJ_per_m3_K": 2.41, "heat_carriers": {"median_free_path_nm": 4.3, "median_speed_km_per_s": 1.7, "median_lifetime_ps": 3.6, "percent_of_heat_capacity_that_carries_half_the_heat": 1.8}, "frequency_below_which_heat_is_carried_cm-1": {"50%": 47, "90%": 229}, "percent_of_heat_by_frequency_cm-1": {"0 to 50": 52, "50 to 100": 23, "100 to 150": 5, "150 to 200": 7, "200 to 250": 4, "250 to 300": 3, "300 to 350": 1, "over 350": 5}, "percent_of_heat_by_branch": {"1": 16, "2": 25, "3": 13, "4": 5, "5": 3, "6": 2, "7 to 60": 36}, "modes_that_carry_the_most_heat": [{"branch": 2, "at": "q = (1/5, 1/7, 0)", "equivalent_wavevectors": 4, "frequency_cm-1": 24, "speed_km_per_s": 2.1, "lifetime_ps": 20, "percent_of_heat": 2.5}, {"branch": 1, "at": "q = (1/5, 0, 0)", "equivalent_wavevectors": 2, "frequency_cm-1": 16, "speed_km_per_s": 2.2, "lifetime_ps": 33, "percent_of_heat": 2.4}, {"branch": 2, "at": "q = (1/5, 0, −1/5)", "equivalent_wavevectors": 2, "frequency_cm-1": 19, "speed_km_per_s": 2.3, "lifetime_ps": 30, "percent_of_heat": 2.3}, {"branch": 3, "at": "q = (1/5, 0, 0)", "equivalent_wavevectors": 2, "frequency_cm-1": 29, "speed_km_per_s": 4.1, "lifetime_ps": 8.3, "percent_of_heat": 2.0}, {"branch": 2, "at": "q = (0, 1/7, 0)", "equivalent_wavevectors": 2, "frequency_cm-1": 19, "speed_km_per_s": 2.4, "lifetime_ps": 19, "percent_of_heat": 1.9}, {"branch": 2, "at": "q = (1/5, 0, 0)", "equivalent_wavevectors": 2, "frequency_cm-1": 17, "speed_km_per_s": 2.5, "lifetime_ps": 21, "percent_of_heat": 1.8}, {"branch": 3, "at": "q = (0, 1/7, 0)", "equivalent_wavevectors": 2, "frequency_cm-1": 27, "speed_km_per_s": 3.2, "lifetime_ps": 9.5, "percent_of_heat": 1.8}, {"branch": 2, "at": "q = (0, 0, 1/5)", "equivalent_wavevectors": 2, "frequency_cm-1": 17, "speed_km_per_s": 2.3, "lifetime_ps": 24, "percent_of_heat": 1.8}], "heat_capacity_weighted_anharmonic_linewidth_percent_of_frequency": 5.9, "cubic_forces_at_classical_thermal_displacements_percent_of_harmonic": 23, "four_phonon_percent_of_heat_carrying_phonons_scattering": 26, "tunnelling_percent_of_conductivity": 36}, "ground_state": {"method": "r²SCAN", "program": "dft", "energy_above_hull_meV_per_atom": 51, "magnetic_order": "none"}, "notes_on_the_results": {"notes": ["The direction of the lowest principal value lies along b.", "The conductivity would be 27% higher without four-phonon scattering, and unchanged in the relaxation-time approximation.", "Our own correction for the longest sound waves, which phono3py's mesh samples poorly, gives 8% of the conductivity.", "The grains' walls are taken to scatter every phonon. The conductivity in grains includes 0.48 W/(m K) of tunnelling, which was calculated again with the walls' scattering added to the modes' widths. The values by axis within one grain include tunnelling.", "Tunnelling isn't calculated again for the mean values without four-phonon scattering and with one isotope of each element, but is held at 0.48 W/(m K).", "By the fitted force constants, the lowest optical mode at Γ is 44 cm⁻¹, with 60% of its kinetic energy on O (43% on O2 and 15% on O3), 22% on Y (20% on Y1) and 18% on Bi; and the lowest mode of the waves that double the cell, at q = (0, 0, 1/2), is 32 cm⁻¹, with 73% of its kinetic energy on Bi, 14% on O and 13% on Y. Under 40 cm⁻¹ the fit can be off by tens of cm⁻¹, and can hide a weak instability. A mode can be low because its atoms are heavy, so these shares needn't show which atom is held most loosely.", "At 600 K its phonons are strongly damped. Heat then also shifts their frequencies, which is left out, and can change the value by a third or more.", "A separate calculation of its harmonic spectrum, by frozen waves, found no imaginary mode at its own wavevectors.", "The remaining notes are on the crystal's structure and ground state.", "Only estimates put some other structures of this formula higher, so one may still be lower. They rest on stored DFT results in the DFT code's r²SCAN+D4, shifted by a fit to the scale of the DFT code's r²SCAN. Only the shift depends on structures that a learned potential relaxed.", "Without spin–orbit coupling, a wide gap in r²SCAN of an oxide of Bi is typically within about 10% of the measured edge of absorption."]}, "run_times": {"this_property": ["Drawing of randomly displaced supercells: 2 s on 4 vCPUs (Intel Xeon).", "r²SCAN single point, 66 runs: from 9 s (100 atoms, 2 k-points) to 27 s (100 atoms, 4 k-points) on 16 vCPUs (AMD EPYC), summing to 16 min.", "r²SCAN single point, 8 runs: from 16 s (60 atoms, 2 k-points) to 23 s (60 atoms, 4 k-points) on 4 vCPUs (AMD EPYC), summing to 2.8 min.", "r²SCAN DFPT permittivity and Born charges with their ground state (20 atoms, 30 k-points, further k-points of its own for the field's response): 18 s on 16 vCPUs (AMD EPYC).", "phono3py and FourPhonon, phonon Boltzmann transport with three-phonon scattering and randomly sampled four-phonon processes, after a fit of force constants to given forces (20 atoms, 350 three-phonon q-points): 13 min on 16 vCPUs (Intel Xeon).", "Together these used 8.0 vCPU-hours."]}}